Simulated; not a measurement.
{"formula": "TlMoO2(PO4)", "space_group": "Fddd", "property": "surface energy and band edges", "of": {"face": "(0 0 1)", "termination": "half a plane of O, with P at 0.83 Å, half a plane of O at 1.55 Å, 2 O at 1.78 Å, Tl2Mo2 at 2.71 Å, 2 O at 3.64 Å, 4 O at 3.92 Å, P at 4.60 Å, P at 4.79 Å, 4 O at 5.46 Å and 2 O at 5.74 Å beneath it as cut"}, "method": {"name": "r²SCAN on a slab", "program": "dft"}, "notes": ["The cut isn't flat, but goes round some atoms.", "The cut breaks 11.7 Tl–O (2.87 to 2.98 Å) and 5.9 Mo–O (2.22 Å) bonds per nm², for the two new faces together.", "The slab is bare and stoichiometric. A learned potential (PET-OMat) chose its cut and starting positions, from which r²SCAN relaxed it, with its middle held.", "The values leave out spin–orbit coupling.", "The remaining notes are on the crystal's structure and ground state.", "The gap in r²SCAN is typically 20 to 30% too narrow, by our tests."], "caution": "Some of these results are doubtful; see the notes after them.", "values": {"surface_energy_J_per_m2": null, "ionisation_energy_eV": null, "electron_affinity_eV": null}, "structure": {"origin_choice": 2, "cell": {"a": 10.875, "b": 12.561, "c": 15.825}, "sites": [["Tl", "16e", 0.3295, 0.125, 0.125], ["Mo", "16f", 0.125, 0.4064, 0.125], ["P", "16g", 0.125, 0.125, 0.494], ["O", "32h", 0.0335, 0.0668, 0.4338], ["O", "32h", 0.0588, 0.0415, 0.7035], ["O", "32h", 0.0693, 0.3207, 0.1987]], "relaxed_in": "r²SCAN", "starting_structure": "a measured one from the Crystallography Open Database", "slab": {"atoms": 72, "thickness_A": 15.8, "surface_cell": {"a": 8.31, "b": 8.31, "gamma": 98.2}}}, "ground_state": {"method": "r²SCAN", "program": "dft", "energy_above_hull_meV_per_atom": 0, "magnetic_order": "none"}, "notes_on_the_results": {"notes": ["More than 3.5 Å below the face, neighbouring atoms move 1.8 Å against each other as the slab relaxes, so it may no longer be a piece of this crystal. So its figures are unreliable, and none is given as a value."], "on_the_method": {"known_error": "None applies, since it gives no value."}}, "run_times": {"this_property": ["The learned potential PET-OMat, first guess at the structure, which DFT may not use (36 atoms): 14 s on 4 vCPUs (Intel Xeon).", "The learned potential PET-OMat, screening and relaxations of candidate slabs, 4 runs: from 3.6 min (at most 128 atoms, 1 face) to 21 min (at most 128 atoms, 10 faces) on 16 vCPUs (AMD EPYC), summing to 42 min.", "r²SCAN relaxation in a fixed cell, 2 runs (72 atoms, 4 k-points, cell with vacuum): 5 s (8 steps) and 6 s (11 steps) on one H100 GPU.", "r²SCAN relaxation in a fixed cell, 3 runs (4 k-points, cell with vacuum): from 65 s (72 atoms, 9 steps) to 2.6 min (108 atoms, 10 steps) on 16 vCPUs (Intel Xeon), summing to 5.7 min.", "r²SCAN single point (72 atoms, 9 k-points, cell with vacuum): 4 s on one H100 GPU.", "r²SCAN single point, 4 runs: from 26 s (36 atoms, 36 k-points) to 3.7 min (72 atoms, 9 k-points, cell with vacuum) on 4 vCPUs (Intel Xeon), summing to 5.6 min.", "r²SCAN single point, 5 runs (cell with vacuum): from 21 s (72 atoms, 4 k-points) to 85 s (108 atoms, 9 k-points) on 16 vCPUs (Intel Xeon), summing to 3.9 min.", "r²SCAN single point with band energies, 2 runs (108 atoms, 9 k-points, cell with vacuum): 2.1 min (bands at 17 k-points) and 3.9 min (bands at 14 k-points) on 16 vCPUs (Intel Xeon).", "r²SCAN single point with band energies, 2 runs (36 atoms, bands at 1 k-point): 22 s (16 k-points) and 26 s (3×3×3 k-mesh) on 4 vCPUs (Intel Xeon).", "HSE06 single point with band energies (36 atoms, 3×3×3 k-mesh, bands at 2 k-points): 60 s on 16 vCPUs (Intel Xeon).", "HSE06 single point, 2 runs (72 atoms, 4 k-points, cell with vacuum): 1.7 to 2.0 min each on 16 vCPUs (Intel Xeon).", "Together these used 17 vCPU-hours and 15 s of an H100.", "These runs were for 3 cuts of its faces together."]}}